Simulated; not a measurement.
{"material": "amorphous Nb₅₀La₃₅Hf₁₅ oxide", "nominal_atomic_percent": {"Hf": 4.88, "La": 11.38, "Nb": 16.26, "O": 67.48}, "how_its_cells_were_made": "The learned potential PET-MAD-S 1.6 cooled 6 melts of about 102 atoms (starting temperature 3800 to 4300 K) at 83 to 94 K/ps, with its pressure corrected to DFT's, to 45% of their starting temperature, and then to 300 K in a few ps. VASP, in r²SCAN+rVV10 without spin, then relaxed each glass's atoms and volume at 0 K. Springs kept the hot anions from pairing. So fast a quench leaves more disorder than a real glass has, and the composition may really crystallise or unmix.", "cell": "Number 1 of 6. One cell's values scatter about the glass's.", "atoms_in_the_cell": {"Hf": 5, "La": 12, "Nb": 16, "O": 68}, "structure": {"method": "A learned potential's quench, last relaxed in r²SCAN+rVV10 by our DFT code.", "cubic_cell_side_angstrom": 11.105, "positions_angstrom": {"Hf": [[3.45, 0.36, 10.6], [5.46, 5.7, 3.67], [10.4, 8.97, 6.51], [2.46, 7.22, 2.15], [4.69, 10.76, 7.56]], "La": [[4.6, 3.87, 0.62], [4.97, 8.03, 10.53], [2.42, 8.48, 5.41], [0.69, 3.92, 0.46], [6.88, 0.74, 10.46], [8.04, 1.63, 6.47], [10.54, 10.68, 2.91], [2.49, 4.74, 5.46], [9.09, 5.46, 6.26], [7.73, 8.42, 4.05], [10.76, 0.41, 9.24], [8.01, 5.45, 1.3]], "Nb": [[4.43, 10.37, 2.67], [10.25, 3.02, 3.98], [1.33, 8.65, 10.06], [8.83, 9.17, 0.24], [9.72, 6.55, 9.6], [11.07, 6.71, 3.55], [2.25, 1.65, 2.78], [4.55, 2.12, 5.27], [5.48, 7.35, 6.54], [6.17, 4.65, 8.86], [2.82, 2.91, 8.65], [7.67, 9.09, 7.9], [9.0, 3.38, 9.24], [1.63, 5.99, 8.58], [1.5, 0.9, 5.89], [7.5, 2.43, 2.98]], "O": [[2.17, 2.1, 10.26], [2.66, 3.24, 1.85], [6.61, 6.89, 2.57], [9.15, 11.03, 10.98], [4.33, 6.84, 5.07], [7.28, 3.47, 10.28], [4.61, 3.65, 9.25], [8.25, 5.55, 8.73], [3.35, 8.88, 3.16], [9.26, 10.37, 7.53], [7.02, 3.56, 7.61], [9.23, 6.43, 3.46], [8.79, 9.3, 2.08], [6.37, 4.13, 2.48], [0.06, 4.62, 4.44], [3.79, 2.98, 6.78], [10.51, 2.54, 10.1], [0.49, 8.6, 8.31], [8.66, 3.54, 4.91], [3.81, 1.14, 8.63], [1.49, 0.12, 3.92], [0.83, 5.9, 1.93], [8.94, 8.32, 9.26], [6.63, 8.97, 6.19], [10.9, 1.8, 5.31], [10.9, 9.18, 11.01], [4.58, 3.97, 4.52], [0.9, 10.27, 6.31], [6.7, 10.71, 8.2], [9.12, 3.54, 2.33], [8.51, 1.55, 8.84], [2.78, 7.37, 9.29], [6.41, 2.17, 4.49], [7.06, 9.33, 10.81], [1.7, 4.19, 7.66], [5.92, 5.7, 10.58], [1.4, 1.61, 7.63], [4.83, 1.68, 0.06], [0.34, 2.16, 2.53], [4.16, 1.09, 3.43], [5.68, 1.12, 6.49], [4.18, 8.82, 6.88], [8.74, 7.83, 6.73], [3.38, 0.31, 5.97], [9.16, 7.19, 0.32], [2.41, 2.37, 4.7], [0.51, 6.65, 10.23], [6.97, 1.37, 1.67], [8.94, 1.3, 3.66], [10.78, 5.99, 8.03], [2.6, 8.3, 0.48], [9.64, 3.49, 7.5], [2.0, 6.59, 4.07], [6.29, 7.9, 8.46], [5.22, 5.8, 7.62], [2.55, 0.35, 1.46], [4.04, 5.99, 2.15], [5.95, 9.96, 3.48], [1.78, 10.48, 9.82], [0.53, 8.36, 2.88], [4.76, 10.16, 0.88], [11.04, 7.33, 5.43], [2.35, 4.65, 9.94], [6.76, 6.38, 5.32], [4.5, 10.06, 9.49], [2.23, 6.58, 6.9], [9.67, 9.71, 4.78], [9.7, 4.84, 10.61]]}}, "density": {"method": "The volume that VASP's r²SCAN+rVV10 gave after the learned potential's quench.", "known_error": "It was 4% from the measured density (root mean square) in 45 oxide glasses and dense films.", "g_per_cm3": 6.22}, "thermal_conductivity": {"method": "Calculated by the harmonic theory of Allen and Feldman, in r²SCAN+rVV10 without spin, by our plane-wave PAW DFT code. That relaxed the cell's atoms again at its volume, to 0.003 eV/Å, and found its force constants by perturbation theory, at 500 eV and Γ. They were interpolated to 4×4×4 wavevectors, with the long-ranged forces of the Born charges. A mode's diffusivity sums its couplings to the others by the heat flux, and we gave that sum's delta function a Gaussian's standard deviation of 1 meV, which is four spacings of the lower half of the modes. The modes have Bose–Einstein statistics, and the structure is frozen at every temperature. Anharmonicity, the long free paths of sound waves, any electrons' heat and a film's interfaces are left out.", "known_error": "It usually reads low, and it failed its check on films. For about 55 bulk oxide glasses at room temperature, it gave a median 0.8 of the measured value, and 0.65 to 1.1 for eight in ten. About a quarter of those were measured as diffusivities, which we multiplied by our own heat capacities. For 19 oxide and nitride films the median was 0.8 too, but that range was 0.5 to 1.6, and it predicted the changes between one laboratory's films no better than assuming none. In–Zn and In–Ga–Zn oxides read 0.45 to 0.75, and no oxide of Hf or Zr could be checked. Other temperatures are nearly unchecked, and the cold values can be much lower still, as Si₃N₄'s was at 100 K.", "at_300_k_w_per_m_k": 0.791, "along_x_y_and_z_at_300_k_w_per_m_k": [0.859, 0.797, 0.716], "by_temperature_w_per_m_k": {"100 K": 0.401, "150 K": 0.549, "200 K": 0.657, "250 K": 0.735, "300 K": 0.791, "400 K": 0.859, "500 K": 0.898, "600 K": 0.92}}, "dielectric_response": {"method": "Perturbation theory in r²SCAN+rVV10 by our DFT code, on a shifted 2×2×2 mesh, with the ions' part from the harmonic modes at Γ. One soft mode can dominate that part in a cell.", "known_error": "These weren't themselves checked against measurements. In 356 oxide cells both constants were a median 2% above those of a method in VASP, whose static constant erred by about 25% against measured oxides. That one was 1.6 to 1.8 times too high for five of nine films with much La or Zr, and only 0.4 to 0.6 of the four highest measured constants, those of Nb₂O₅, SrTa₂O₆, LaLuO₃ and a bismuth borate.", "electronic_dielectric_constant": 4.73, "static_dielectric_constant": 31.4, "mean_born_charges_e": {"Hf": 5.43, "La": 4.47, "Nb": 5.95, "O": -2.59}}, "run_times": ["r²SCAN+rVV10 relaxation, perturbation theory with a field and Allen–Feldman sums in our DFT code (101 atoms): 657 s on 16 vCPUs (AMD EPYC)."]}